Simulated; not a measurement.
{"series": "O K edges: added H atoms in amorphous InGaZnO₄ of low density (5.24 g/cm³)", "what_changes": "the site", "about": "These values are gathered from the members' own records, and the series may have further members that aren't given here. A pair of members is compared in the methods that have both. The methods disagree on it if two put it in opposite orders, each by more than any stated margin, and it's otherwise too close to tell if one is within that margin. Signs are counted likewise. A percentage is null where the mean size is within the margin. Agreement between methods doesn't show that they're right.", "quantities": [{"quantity": "the edge of a hydroxyl's O at charge +1, in eV", "methods_and_checks": ["Plane-wave PAW DFT in VASP 6.6.1, with the potentials In_d, Ga_d_GW, Zn, O and H, at 450 eV, in a periodic amorphous cell of about 72 metal atoms, made self-consistent at the one k-point (¼, ¼, ¼). Each run begins with a rough one in PBEsol, which in a charged cell gives a BRMIX warning, as it starts from neutral atoms. Every run is a single point at a structure that r²SCAN relaxed in our DFT code, in a cell that a learned potential had quenched. A defect's structure is a minimum from a search about one site. It needn't be the lowest there, nor its charge the stable one. The cell has one defect for about 100 O, and a uniform background cancels any charge. Its O are matched to the perfect film's by the least movement, which also names any vacant site, and a distance from the defect is from the nearest of that site and its H. The O K edge is the absorption of X-rays by one O's 1s electron, in the dipole approximation, as the mean of three polarisations. The cell is made self-consistent, without spin, with a whole 1s electron or half of one taken from that O and from the cell, in the meta-GGA r²SCAN or LAK. With that density held, the empty levels are found at four special k-points. A line's energy is its level, plus the cost in total energy of the whole hole in the same functional, plus one constant for each method, which puts crystalline ZnO's highest peak at 537.6 eV, the median of seven published spectra, which span 1.1 eV. Lines are Gaussians, 1 eV wide at half height, and there are no vibrations or excitations of a second electron. Everything is for 528 to 548 eV. The edge is where the cross-section first reaches 0.25 Mb, the mean energy is weighted by it, and a peak is a maximum that stands out by 3% of the highest. An initial-state shift is the depth of r²SCAN's 1s level with no hole, less the mean in the perfect cell. For that, the levels of the half of the atoms that lie furthest from the defect are aligned with the perfect cell's. The O is the hydroxyl's, or at a vacancy the one within 4 Å whose level the vacancy changes most, up or down. It's compared with the O at the same site of the perfect film. A film's spectrum would be the mean over all its O. The initial-state shifts aren't corrected for the charged defect's periodic images or background. In, Ga and Zn count as bonded to O within 2.65, 2.35 and 2.5 Å, and to H within 2.45, 2.2 and 2.25, and H to O within 1.3. At three sites in r²SCAN with a whole hole, a 3×3×3 mesh in place of the four k-points changed the cross-section by 1% on average, and moved the edge and peaks by at most 0.1 eV, though a faint peak can come or go. No larger cell was tried, and no second code has repeated a spectrum. Six measured peaks of crystalline β-Ga₂O₃, In₂O₃ and Mg(OH)₂ were compared with our nearest ones. On the scale that we had fixed beforehand, from the highest peaks of ZnO and MgO, r²SCAN's with a whole hole were 1.0 eV off on average, or 30% of the peaks' spacing, which misses our bar of 15%. That matched different peaks of MgO, so after seeing the spectra we set the scale here on ZnO alone. On it the miss is 0.5 eV (15%) with a whole hole in either functional, which is no fresh test. Half a hole does as well on the oxides, but gives no separate first peak in the hydroxide. The heights weren't checked, and we found no measured spectrum of a film like these or of a defect."], "members": [{"member": "cell 1, site 110, O 143 (InGa)", "note": "Its form leaves a lasting rearrangement of the film. Its form lies over another that a wider search found at its site.", "r²SCAN, whole hole": 533.68, "r²SCAN, half a hole": 533.73, "LAK, whole hole": 533.69}, {"member": "cell 1, site 110, from a later search, O 107 (InGa)", "note": "Its form leaves a lasting rearrangement of the film.", "r²SCAN, whole hole": 533.41, "r²SCAN, half a hole": 533.98, "LAK, whole hole": 533.16}, {"member": "cell 1, site 125, O 155 (In2Zn)", "r²SCAN, whole hole": 533.56, "r²SCAN, half a hole": 533.65, "LAK, whole hole": 533.49}, {"member": "cell 1, site 128, O 83 (GaZn)", "note": "Its form lies over another that a wider search found at its site.", "r²SCAN, whole hole": 533.94, "r²SCAN, half a hole": 534.41, "LAK, whole hole": 533.97}, {"member": "cell 1, site 128, from a later search, O 89 (Zn3)", "note": "Its form leaves a lasting rearrangement of the film.", "r²SCAN, whole hole": 533.54, "r²SCAN, half a hole": 533.89, "LAK, whole hole": 533.48}, {"member": "cell 1, site 167, O 99 (In3)", "r²SCAN, whole hole": 533.42, "r²SCAN, half a hole": 533.6, "LAK, whole hole": 533.23}, {"member": "cell 2, site 101, O 134 (InGa)", "r²SCAN, whole hole": 532.68, "r²SCAN, half a hole": 532.71, "LAK, whole hole": 532.7}, {"member": "cell 2, site 117, O 129 (Ga2Zn)", "r²SCAN, whole hole": 533.77, "r²SCAN, half a hole": 534.0, "LAK, whole hole": 533.7}, {"member": "cell 2, site 87, O 87 (In2Zn)", "r²SCAN, whole hole": 533.55, "r²SCAN, half a hole": 533.52, "LAK, whole hole": 533.63}, {"member": "cell 2, site 98, O 144 (In2)", "r²SCAN, whole hole": 532.96, "r²SCAN, half a hole": 533.29, "LAK, whole hole": 532.75}, {"member": "cell 3, site 140, O 93 (InZn2)", "note": "Its form lies over another that a wider search found at its site.", "r²SCAN, whole hole": 533.62, "r²SCAN, half a hole": 534.12, "LAK, whole hole": 533.15}, {"member": "cell 3, site 140, from a later search, O 93 (InZn)", "note": "Its form leaves a lasting rearrangement of the film.", "r²SCAN, whole hole": 533.32, "r²SCAN, half a hole": 533.45, "LAK, whole hole": 533.29}, {"member": "cell 3, site 144, O 85 (GaZn)", "r²SCAN, whole hole": 533.88, "r²SCAN, half a hole": 534.16, "LAK, whole hole": 533.82}, {"member": "cell 3, site 156, O 73 (InGa)", "note": "Its form relaxes to another structure in HSE06.", "r²SCAN, whole hole": 533.81, "r²SCAN, half a hole": 534.46, "LAK, whole hole": 533.57}, {"member": "cell 3, site 79, O 97 (In2Zn)", "note": "Its form leaves a lasting rearrangement of the film.", "r²SCAN, whole hole": 532.95, "r²SCAN, half a hole": 533.03, "LAK, whole hole": 532.88}, {"member": "cell 4, site 124, O 137 (Zn3)", "note": "Its form leaves a lasting rearrangement of the film.", "r²SCAN, whole hole": 533.44, "r²SCAN, half a hole": 533.88, "LAK, whole hole": 533.26}, {"member": "cell 4, site 157, O 88 (InZn2)", "r²SCAN, whole hole": 533.66, "r²SCAN, half a hole": 534.01, "LAK, whole hole": 533.51}, {"member": "cell 4, site 93, O 116 (GaZn)", "r²SCAN, whole hole": 533.55, "r²SCAN, half a hole": 534.09, "LAK, whole hole": 533.4}, {"member": "cell 4, site 95, O 105 (InZn2)", "r²SCAN, whole hole": 533.44, "r²SCAN, half a hole": 533.21, "LAK, whole hole": 533.5}, {"member": "cell 5, site 109, O 148 (InGaZn)", "r²SCAN, whole hole": 534.43, "r²SCAN, half a hole": 534.84, "LAK, whole hole": 534.27}, {"member": "cell 5, site 151, O 158 (In2Zn)", "note": "Its form leaves a lasting rearrangement of the film. Its form lies over another that a wider search found at its site.", "r²SCAN, whole hole": 533.36, "r²SCAN, half a hole": 533.4, "LAK, whole hole": 533.42}, {"member": "cell 5, site 92, O 120 (InGaZn)", "note": "Its form leaves a lasting rearrangement of the film.", "r²SCAN, whole hole": 533.93, "r²SCAN, half a hole": 534.01, "LAK, whole hole": 534.01}, {"member": "cell 5, site 98, O 159 (InGa)", "r²SCAN, whole hole": 533.76, "r²SCAN, half a hole": 534.12, "LAK, whole hole": 533.65}, {"member": "cell 6, site 143, O 133 (GaZn)", "r²SCAN, whole hole": 533.55, "r²SCAN, half a hole": 533.99, "LAK, whole hole": 533.43}, {"member": "cell 6, site 159, O 119 (In2)", "r²SCAN, whole hole": 533.36, "r²SCAN, half a hole": 533.4, "LAK, whole hole": 533.38}, {"member": "cell 6, site 162, O 162 (InZn)", "r²SCAN, whole hole": 533.38, "r²SCAN, half a hole": 533.56, "LAK, whole hole": 533.23}, {"member": "cell 6, site 94, O 138 (In2)", "r²SCAN, whole hole": 532.77, "r²SCAN, half a hole": 532.91, "LAK, whole hole": 532.83}, {"member": "cell 7, site 102, O 83 (In2)", "r²SCAN, whole hole": 532.68, "r²SCAN, half a hole": 532.63, "LAK, whole hole": 532.71}, {"member": "cell 7, site 142, O 138 (GaZn)", "r²SCAN, whole hole": 534.31, "r²SCAN, half a hole": 534.64, "LAK, whole hole": 534.24}, {"member": "cell 7, site 163, O 125 (In2Zn)", "r²SCAN, whole hole": 533.5, "r²SCAN, half a hole": 533.36, "LAK, whole hole": 533.54}, {"member": "cell 7, site 77, O 72 (In2Zn)", "r²SCAN, whole hole": 532.87, "r²SCAN, half a hole": 532.74, "LAK, whole hole": 532.94}, {"member": "cell 8, site 117, O 135 (Zn3)", "note": "Its form lies over another that a wider search found at its site.", "r²SCAN, whole hole": 533.71, "r²SCAN, half a hole": 534.07, "LAK, whole hole": 533.4}, {"member": "cell 8, site 117, from a later search, O 135 (Zn2)", "note": "Its form leaves a lasting rearrangement of the film.", "r²SCAN, whole hole": 533.33, "r²SCAN, half a hole": 533.75, "LAK, whole hole": 533.08}, {"member": "cell 8, site 141, O 81 (In3)", "note": "Its form lies over another that a wider search found at its site.", "r²SCAN, whole hole": 533.4, "r²SCAN, half a hole": 533.39, "LAK, whole hole": 533.49}, {"member": "cell 8, site 75, O 75 (Ga2)", "r²SCAN, whole hole": 534.3, "r²SCAN, half a hole": 534.64, "LAK, whole hole": 534.21}, {"member": "cell 8, site 78, O 84 (InGaZn)", "note": "Its form lies over another that a wider search found at its site.", "r²SCAN, whole hole": 533.24, "r²SCAN, half a hole": 533.54, "LAK, whole hole": 533.01}], "agreement": {"margin": 0.1, "all methods": {"on_each_member's_sign": {"agree": 36, "disagree": 0}, "on_each_pair's_order": {"agree": 408, "disagree": 81, "too_close_to_tell": 141}}, "r²SCAN, half a hole against r²SCAN, whole hole": {"on_each_member's_sign": {"agree": 36, "disagree": 0}, "on_each_pair's_order": {"agree": 466, "disagree": 23, "too_close_to_tell": 141}, "mean_difference": 0.226, "mean_absolute_difference_as_percent_of_the_mean_size": 0.0, "mean_absolute_difference_in_changes_between_members_as_percent_of_their_mean_size": 54.6}, "LAK, whole hole against r²SCAN, whole hole": {"on_each_member's_sign": {"agree": 36, "disagree": 0}, "on_each_pair's_order": {"agree": 471, "disagree": 11, "too_close_to_tell": 148}, "mean_difference": -0.0844, "mean_absolute_difference_as_percent_of_the_mean_size": 0.0, "mean_absolute_difference_in_changes_between_members_as_percent_of_their_mean_size": 31.8}}}, {"quantity": "the mean energy of a hydroxyl's O at charge +1, in eV", "methods_and_checks": ["Plane-wave PAW DFT in VASP 6.6.1, with the potentials In_d, Ga_d_GW, Zn, O and H, at 450 eV, in a periodic amorphous cell of about 72 metal atoms, made self-consistent at the one k-point (¼, ¼, ¼). Each run begins with a rough one in PBEsol, which in a charged cell gives a BRMIX warning, as it starts from neutral atoms. Every run is a single point at a structure that r²SCAN relaxed in our DFT code, in a cell that a learned potential had quenched. A defect's structure is a minimum from a search about one site. It needn't be the lowest there, nor its charge the stable one. The cell has one defect for about 100 O, and a uniform background cancels any charge. Its O are matched to the perfect film's by the least movement, which also names any vacant site, and a distance from the defect is from the nearest of that site and its H. The O K edge is the absorption of X-rays by one O's 1s electron, in the dipole approximation, as the mean of three polarisations. The cell is made self-consistent, without spin, with a whole 1s electron or half of one taken from that O and from the cell, in the meta-GGA r²SCAN or LAK. With that density held, the empty levels are found at four special k-points. A line's energy is its level, plus the cost in total energy of the whole hole in the same functional, plus one constant for each method, which puts crystalline ZnO's highest peak at 537.6 eV, the median of seven published spectra, which span 1.1 eV. Lines are Gaussians, 1 eV wide at half height, and there are no vibrations or excitations of a second electron. Everything is for 528 to 548 eV. The edge is where the cross-section first reaches 0.25 Mb, the mean energy is weighted by it, and a peak is a maximum that stands out by 3% of the highest. An initial-state shift is the depth of r²SCAN's 1s level with no hole, less the mean in the perfect cell. For that, the levels of the half of the atoms that lie furthest from the defect are aligned with the perfect cell's. The O is the hydroxyl's, or at a vacancy the one within 4 Å whose level the vacancy changes most, up or down. It's compared with the O at the same site of the perfect film. A film's spectrum would be the mean over all its O. The initial-state shifts aren't corrected for the charged defect's periodic images or background. In, Ga and Zn count as bonded to O within 2.65, 2.35 and 2.5 Å, and to H within 2.45, 2.2 and 2.25, and H to O within 1.3. At three sites in r²SCAN with a whole hole, a 3×3×3 mesh in place of the four k-points changed the cross-section by 1% on average, and moved the edge and peaks by at most 0.1 eV, though a faint peak can come or go. No larger cell was tried, and no second code has repeated a spectrum. Six measured peaks of crystalline β-Ga₂O₃, In₂O₃ and Mg(OH)₂ were compared with our nearest ones. On the scale that we had fixed beforehand, from the highest peaks of ZnO and MgO, r²SCAN's with a whole hole were 1.0 eV off on average, or 30% of the peaks' spacing, which misses our bar of 15%. That matched different peaks of MgO, so after seeing the spectra we set the scale here on ZnO alone. On it the miss is 0.5 eV (15%) with a whole hole in either functional, which is no fresh test. Half a hole does as well on the oxides, but gives no separate first peak in the hydroxide. The heights weren't checked, and we found no measured spectrum of a film like these or of a defect."], "members": [{"member": "cell 1, site 110, O 143 (InGa)", "note": "Its form leaves a lasting rearrangement of the film. Its form lies over another that a wider search found at its site.", "r²SCAN, whole hole": 539.31, "r²SCAN, half a hole": 540.15, "LAK, whole hole": 539.28}, {"member": "cell 1, site 110, from a later search, O 107 (InGa)", "note": "Its form leaves a lasting rearrangement of the film.", "r²SCAN, whole hole": 539.25, "r²SCAN, half a hole": 540.04, "LAK, whole hole": 539.24}, {"member": "cell 1, site 125, O 155 (In2Zn)", "r²SCAN, whole hole": 538.93, "r²SCAN, half a hole": 539.68, "LAK, whole hole": 538.86}, {"member": "cell 1, site 128, O 83 (GaZn)", "note": "Its form lies over another that a wider search found at its site.", "r²SCAN, whole hole": 539.34, "r²SCAN, half a hole": 540.22, "LAK, whole hole": 539.28}, {"member": "cell 1, site 128, from a later search, O 89 (Zn3)", "note": "Its form leaves a lasting rearrangement of the film.", "r²SCAN, whole hole": 539.44, "r²SCAN, half a hole": 540.23, "LAK, whole hole": 539.41}, {"member": "cell 1, site 167, O 99 (In3)", "r²SCAN, whole hole": 539.21, "r²SCAN, half a hole": 539.92, "LAK, whole hole": 539.18}, {"member": "cell 2, site 101, O 134 (InGa)", "r²SCAN, whole hole": 539.75, "r²SCAN, half a hole": 540.41, "LAK, whole hole": 539.74}, {"member": "cell 2, site 117, O 129 (Ga2Zn)", "r²SCAN, whole hole": 539.55, "r²SCAN, half a hole": 540.31, "LAK, whole hole": 539.52}, {"member": "cell 2, site 87, O 87 (In2Zn)", "r²SCAN, whole hole": 539.28, "r²SCAN, half a hole": 539.9, "LAK, whole hole": 539.26}, {"member": "cell 2, site 98, O 144 (In2)", "r²SCAN, whole hole": 539.04, "r²SCAN, half a hole": 539.79, "LAK, whole hole": 538.97}, {"member": "cell 3, site 140, O 93 (InZn2)", "note": "Its form lies over another that a wider search found at its site.", "r²SCAN, whole hole": 539.07, "r²SCAN, half a hole": 539.95, "LAK, whole hole": 538.99}, {"member": "cell 3, site 140, from a later search, O 93 (InZn)", "note": "Its form leaves a lasting rearrangement of the film.", "r²SCAN, whole hole": 539.23, "r²SCAN, half a hole": 539.97, "LAK, whole hole": 539.12}, {"member": "cell 3, site 144, O 85 (GaZn)", "r²SCAN, whole hole": 539.58, "r²SCAN, half a hole": 540.39, "LAK, whole hole": 539.53}, {"member": "cell 3, site 156, O 73 (InGa)", "note": "Its form relaxes to another structure in HSE06.", "r²SCAN, whole hole": 539.69, "r²SCAN, half a hole": 540.62, "LAK, whole hole": 539.64}, {"member": "cell 3, site 79, O 97 (In2Zn)", "note": "Its form leaves a lasting rearrangement of the film.", "r²SCAN, whole hole": 539.11, "r²SCAN, half a hole": 539.71, "LAK, whole hole": 539.03}, {"member": "cell 4, site 124, O 137 (Zn3)", "note": "Its form leaves a lasting rearrangement of the film.", "r²SCAN, whole hole": 539.03, "r²SCAN, half a hole": 539.85, "LAK, whole hole": 538.97}, {"member": "cell 4, site 157, O 88 (InZn2)", "r²SCAN, whole hole": 539.44, "r²SCAN, half a hole": 540.12, "LAK, whole hole": 539.33}, {"member": "cell 4, site 93, O 116 (GaZn)", "r²SCAN, whole hole": 539.23, "r²SCAN, half a hole": 540.14, "LAK, whole hole": 539.19}, {"member": "cell 4, site 95, O 105 (InZn2)", "r²SCAN, whole hole": 539.12, "r²SCAN, half a hole": 539.76, "LAK, whole hole": 539.04}, {"member": "cell 5, site 109, O 148 (InGaZn)", "r²SCAN, whole hole": 539.52, "r²SCAN, half a hole": 540.34, "LAK, whole hole": 539.47}, {"member": "cell 5, site 151, O 158 (In2Zn)", "note": "Its form leaves a lasting rearrangement of the film. Its form lies over another that a wider search found at its site.", "r²SCAN, whole hole": 538.92, "r²SCAN, half a hole": 539.58, "LAK, whole hole": 538.89}, {"member": "cell 5, site 92, O 120 (InGaZn)", "note": "Its form leaves a lasting rearrangement of the film.", "r²SCAN, whole hole": 539.31, "r²SCAN, half a hole": 540.11, "LAK, whole hole": 539.32}, {"member": "cell 5, site 98, O 159 (InGa)", "r²SCAN, whole hole": 539.44, "r²SCAN, half a hole": 540.21, "LAK, whole hole": 539.39}, {"member": "cell 6, site 143, O 133 (GaZn)", "r²SCAN, whole hole": 539.21, "r²SCAN, half a hole": 539.99, "LAK, whole hole": 539.13}, {"member": "cell 6, site 159, O 119 (In2)", "r²SCAN, whole hole": 539.04, "r²SCAN, half a hole": 539.69, "LAK, whole hole": 538.98}, {"member": "cell 6, site 162, O 162 (InZn)", "r²SCAN, whole hole": 539.38, "r²SCAN, half a hole": 540.09, "LAK, whole hole": 539.28}, {"member": "cell 6, site 94, O 138 (In2)", "r²SCAN, whole hole": 539.19, "r²SCAN, half a hole": 539.92, "LAK, whole hole": 539.17}, {"member": "cell 7, site 102, O 83 (In2)", "r²SCAN, whole hole": 539.62, "r²SCAN, half a hole": 540.25, "LAK, whole hole": 539.62}, {"member": "cell 7, site 142, O 138 (GaZn)", "r²SCAN, whole hole": 539.36, "r²SCAN, half a hole": 540.25, "LAK, whole hole": 539.32}, {"member": "cell 7, site 163, O 125 (In2Zn)", "r²SCAN, whole hole": 539.25, "r²SCAN, half a hole": 539.97, "LAK, whole hole": 539.18}, {"member": "cell 7, site 77, O 72 (In2Zn)", "r²SCAN, whole hole": 538.92, "r²SCAN, half a hole": 539.51, "LAK, whole hole": 538.92}, {"member": "cell 8, site 117, O 135 (Zn3)", "note": "Its form lies over another that a wider search found at its site.", "r²SCAN, whole hole": 539.35, "r²SCAN, half a hole": 540.11, "LAK, whole hole": 539.24}, {"member": "cell 8, site 117, from a later search, O 135 (Zn2)", "note": "Its form leaves a lasting rearrangement of the film.", "r²SCAN, whole hole": 539.28, "r²SCAN, half a hole": 540.12, "LAK, whole hole": 539.13}, {"member": "cell 8, site 141, O 81 (In3)", "note": "Its form lies over another that a wider search found at its site.", "r²SCAN, whole hole": 539.48, "r²SCAN, half a hole": 540.15, "LAK, whole hole": 539.54}, {"member": "cell 8, site 75, O 75 (Ga2)", "r²SCAN, whole hole": 539.78, "r²SCAN, half a hole": 540.71, "LAK, whole hole": 539.74}, {"member": "cell 8, site 78, O 84 (InGaZn)", "note": "Its form lies over another that a wider search found at its site.", "r²SCAN, whole hole": 539.13, "r²SCAN, half a hole": 539.88, "LAK, whole hole": 539.07}], "agreement": {"margin": 0.1, "all methods": {"on_each_member's_sign": {"agree": 36, "disagree": 0}, "on_each_pair's_order": {"agree": 406, "disagree": 1, "too_close_to_tell": 223}}, "r²SCAN, half a hole against r²SCAN, whole hole": {"on_each_member's_sign": {"agree": 36, "disagree": 0}, "on_each_pair's_order": {"agree": 428, "disagree": 0, "too_close_to_tell": 202}, "mean_difference": 0.757, "mean_absolute_difference_as_percent_of_the_mean_size": 0.1, "mean_absolute_difference_in_changes_between_members_as_percent_of_their_mean_size": 41.9}, "LAK, whole hole against r²SCAN, whole hole": {"on_each_member's_sign": {"agree": 36, "disagree": 0}, "on_each_pair's_order": {"agree": 449, "disagree": 0, "too_close_to_tell": 181}, "mean_difference": -0.0503, "mean_absolute_difference_as_percent_of_the_mean_size": 0.0, "mean_absolute_difference_in_changes_between_members_as_percent_of_their_mean_size": 17.1}}}, {"quantity": "the change from the perfect film in the edge of a hydroxyl's O at charge +1, in eV", "methods_and_checks": ["Plane-wave PAW DFT in VASP 6.6.1, with the potentials In_d, Ga_d_GW, Zn, O and H, at 450 eV, in a periodic amorphous cell of about 72 metal atoms, made self-consistent at the one k-point (¼, ¼, ¼). Each run begins with a rough one in PBEsol, which in a charged cell gives a BRMIX warning, as it starts from neutral atoms. Every run is a single point at a structure that r²SCAN relaxed in our DFT code, in a cell that a learned potential had quenched. A defect's structure is a minimum from a search about one site. It needn't be the lowest there, nor its charge the stable one. The cell has one defect for about 100 O, and a uniform background cancels any charge. Its O are matched to the perfect film's by the least movement, which also names any vacant site, and a distance from the defect is from the nearest of that site and its H. The O K edge is the absorption of X-rays by one O's 1s electron, in the dipole approximation, as the mean of three polarisations. The cell is made self-consistent, without spin, with a whole 1s electron or half of one taken from that O and from the cell, in the meta-GGA r²SCAN or LAK. With that density held, the empty levels are found at four special k-points. A line's energy is its level, plus the cost in total energy of the whole hole in the same functional, plus one constant for each method, which puts crystalline ZnO's highest peak at 537.6 eV, the median of seven published spectra, which span 1.1 eV. Lines are Gaussians, 1 eV wide at half height, and there are no vibrations or excitations of a second electron. Everything is for 528 to 548 eV. The edge is where the cross-section first reaches 0.25 Mb, the mean energy is weighted by it, and a peak is a maximum that stands out by 3% of the highest. An initial-state shift is the depth of r²SCAN's 1s level with no hole, less the mean in the perfect cell. For that, the levels of the half of the atoms that lie furthest from the defect are aligned with the perfect cell's. The O is the hydroxyl's, or at a vacancy the one within 4 Å whose level the vacancy changes most, up or down. It's compared with the O at the same site of the perfect film. A film's spectrum would be the mean over all its O. The initial-state shifts aren't corrected for the charged defect's periodic images or background. In, Ga and Zn count as bonded to O within 2.65, 2.35 and 2.5 Å, and to H within 2.45, 2.2 and 2.25, and H to O within 1.3. At three sites in r²SCAN with a whole hole, a 3×3×3 mesh in place of the four k-points changed the cross-section by 1% on average, and moved the edge and peaks by at most 0.1 eV, though a faint peak can come or go. No larger cell was tried, and no second code has repeated a spectrum. Six measured peaks of crystalline β-Ga₂O₃, In₂O₃ and Mg(OH)₂ were compared with our nearest ones. On the scale that we had fixed beforehand, from the highest peaks of ZnO and MgO, r²SCAN's with a whole hole were 1.0 eV off on average, or 30% of the peaks' spacing, which misses our bar of 15%. That matched different peaks of MgO, so after seeing the spectra we set the scale here on ZnO alone. On it the miss is 0.5 eV (15%) with a whole hole in either functional, which is no fresh test. Half a hole does as well on the oxides, but gives no separate first peak in the hydroxide. The heights weren't checked, and we found no measured spectrum of a film like these or of a defect."], "members": [{"member": "cell 1, site 110, O 143 (InGa)", "note": "Its form leaves a lasting rearrangement of the film. Its form lies over another that a wider search found at its site.", "r²SCAN, whole hole": 1.95, "r²SCAN, half a hole": 2.0, "LAK, whole hole": 2.06}, {"member": "cell 1, site 110, from a later search, O 107 (InGa)", "note": "Its form leaves a lasting rearrangement of the film.", "r²SCAN, whole hole": 2.19, "r²SCAN, half a hole": 2.78, "LAK, whole hole": 2.01}, {"member": "cell 1, site 125, O 155 (In2Zn)", "r²SCAN, whole hole": 2.17, "r²SCAN, half a hole": 2.34, "LAK, whole hole": 2.23}, {"member": "cell 1, site 128, O 83 (GaZn)", "note": "Its form lies over another that a wider search found at its site.", "r²SCAN, whole hole": 1.84, "r²SCAN, half a hole": 2.05, "LAK, whole hole": 2.0}, {"member": "cell 1, site 128, from a later search, O 89 (Zn3)", "note": "Its form leaves a lasting rearrangement of the film.", "r²SCAN, whole hole": 1.83, "r²SCAN, half a hole": 2.28, "LAK, whole hole": 1.91}, {"member": "cell 1, site 167, O 99 (In3)", "r²SCAN, whole hole": 2.14, "r²SCAN, half a hole": 2.38, "LAK, whole hole": 2.03}, {"member": "cell 2, site 101, O 134 (InGa)", "r²SCAN, whole hole": 2.02, "r²SCAN, half a hole": 2.07, "LAK, whole hole": 2.21}, {"member": "cell 2, site 117, O 129 (Ga2Zn)", "r²SCAN, whole hole": 1.83, "r²SCAN, half a hole": 2.08, "LAK, whole hole": 1.87}, {"member": "cell 2, site 87, O 87 (In2Zn)", "r²SCAN, whole hole": 2.48, "r²SCAN, half a hole": 2.57, "LAK, whole hole": 2.6}, {"member": "cell 2, site 98, O 144 (In2)", "r²SCAN, whole hole": 1.86, "r²SCAN, half a hole": 2.25, "LAK, whole hole": 1.68}, {"member": "cell 3, site 140, O 93 (InZn2)", "note": "Its form lies over another that a wider search found at its site.", "r²SCAN, whole hole": 2.01, "r²SCAN, half a hole": 2.65, "LAK, whole hole": 1.68}, {"member": "cell 3, site 140, from a later search, O 93 (InZn)", "note": "Its form leaves a lasting rearrangement of the film.", "r²SCAN, whole hole": 1.71, "r²SCAN, half a hole": 1.98, "LAK, whole hole": 1.82}, {"member": "cell 3, site 144, O 85 (GaZn)", "r²SCAN, whole hole": 1.84, "r²SCAN, half a hole": 2.05, "LAK, whole hole": 1.94}, {"member": "cell 3, site 156, O 73 (InGa)", "note": "Its form relaxes to another structure in HSE06.", "r²SCAN, whole hole": 1.89, "r²SCAN, half a hole": 2.63, "LAK, whole hole": 1.79}, {"member": "cell 3, site 79, O 97 (In2Zn)", "note": "Its form leaves a lasting rearrangement of the film.", "r²SCAN, whole hole": 1.95, "r²SCAN, half a hole": 2.08, "LAK, whole hole": 1.98}, {"member": "cell 4, site 124, O 137 (Zn3)", "note": "Its form leaves a lasting rearrangement of the film.", "r²SCAN, whole hole": 1.75, "r²SCAN, half a hole": 2.28, "LAK, whole hole": 1.66}, {"member": "cell 4, site 157, O 88 (InZn2)", "r²SCAN, whole hole": 2.26, "r²SCAN, half a hole": 2.75, "LAK, whole hole": 2.34}, {"member": "cell 4, site 93, O 116 (GaZn)", "r²SCAN, whole hole": 1.29, "r²SCAN, half a hole": 1.72, "LAK, whole hole": 1.26}, {"member": "cell 4, site 95, O 105 (InZn2)", "r²SCAN, whole hole": 2.34, "r²SCAN, half a hole": 2.04, "LAK, whole hole": 2.45}, {"member": "cell 5, site 109, O 148 (InGaZn)", "r²SCAN, whole hole": 2.18, "r²SCAN, half a hole": 2.47, "LAK, whole hole": 2.1}, {"member": "cell 5, site 151, O 158 (In2Zn)", "note": "Its form leaves a lasting rearrangement of the film. Its form lies over another that a wider search found at its site.", "r²SCAN, whole hole": 1.77, "r²SCAN, half a hole": 2.03, "LAK, whole hole": 1.85}, {"member": "cell 5, site 92, O 120 (InGaZn)", "note": "Its form leaves a lasting rearrangement of the film.", "r²SCAN, whole hole": 1.73, "r²SCAN, half a hole": 1.82, "LAK, whole hole": 1.85}, {"member": "cell 5, site 98, O 159 (InGa)", "r²SCAN, whole hole": 2.32, "r²SCAN, half a hole": 2.72, "LAK, whole hole": 2.27}, {"member": "cell 6, site 143, O 133 (GaZn)", "r²SCAN, whole hole": 1.53, "r²SCAN, half a hole": 1.92, "LAK, whole hole": 1.58}, {"member": "cell 6, site 159, O 119 (In2)", "r²SCAN, whole hole": 1.91, "r²SCAN, half a hole": 2.02, "LAK, whole hole": 2.01}, {"member": "cell 6, site 162, O 162 (InZn)", "r²SCAN, whole hole": 2.21, "r²SCAN, half a hole": 2.46, "LAK, whole hole": 2.16}, {"member": "cell 6, site 94, O 138 (In2)", "r²SCAN, whole hole": 1.72, "r²SCAN, half a hole": 1.97, "LAK, whole hole": 1.84}, {"member": "cell 7, site 102, O 83 (In2)", "r²SCAN, whole hole": 1.9, "r²SCAN, half a hole": 1.91, "LAK, whole hole": 2.0}, {"member": "cell 7, site 142, O 138 (GaZn)", "r²SCAN, whole hole": 1.79, "r²SCAN, half a hole": 1.93, "LAK, whole hole": 1.87}, {"member": "cell 7, site 163, O 125 (In2Zn)", "r²SCAN, whole hole": 2.7, "r²SCAN, half a hole": 2.7, "LAK, whole hole": 2.81}, {"member": "cell 7, site 77, O 72 (In2Zn)", "r²SCAN, whole hole": 1.42, "r²SCAN, half a hole": 1.42, "LAK, whole hole": 1.59}, {"member": "cell 8, site 117, O 135 (Zn3)", "note": "Its form lies over another that a wider search found at its site.", "r²SCAN, whole hole": 2.49, "r²SCAN, half a hole": 2.92, "LAK, whole hole": 2.34}, {"member": "cell 8, site 117, from a later search, O 135 (Zn2)", "note": "Its form leaves a lasting rearrangement of the film.", "r²SCAN, whole hole": 2.11, "r²SCAN, half a hole": 2.6, "LAK, whole hole": 2.03}, {"member": "cell 8, site 141, O 81 (In3)", "note": "Its form lies over another that a wider search found at its site.", "r²SCAN, whole hole": 2.25, "r²SCAN, half a hole": 2.44, "LAK, whole hole": 2.36}, {"member": "cell 8, site 75, O 75 (Ga2)", "r²SCAN, whole hole": 1.58, "r²SCAN, half a hole": 1.73, "LAK, whole hole": 1.65}, {"member": "cell 8, site 78, O 84 (InGaZn)", "note": "Its form lies over another that a wider search found at its site.", "r²SCAN, whole hole": 1.8, "r²SCAN, half a hole": 2.29, "LAK, whole hole": 1.62}], "agreement": {"margin": 0.1, "all methods": {"on_each_member's_sign": {"agree": 36, "disagree": 0}, "on_each_pair's_order": {"agree": 316, "disagree": 109, "too_close_to_tell": 205}}, "r²SCAN, half a hole against r²SCAN, whole hole": {"on_each_member's_sign": {"agree": 36, "disagree": 0}, "on_each_pair's_order": {"agree": 389, "disagree": 43, "too_close_to_tell": 198}, "mean_difference": 0.266, "mean_absolute_difference_as_percent_of_the_mean_size": 14.4, "mean_absolute_difference_in_changes_between_members_as_percent_of_their_mean_size": 69.9}, "LAK, whole hole against r²SCAN, whole hole": {"on_each_member's_sign": {"agree": 36, "disagree": 0}, "on_each_pair's_order": {"agree": 428, "disagree": 18, "too_close_to_tell": 184}, "mean_difference": 0.0192, "mean_absolute_difference_as_percent_of_the_mean_size": 5.5, "mean_absolute_difference_in_changes_between_members_as_percent_of_their_mean_size": 38.8}}}, {"quantity": "the change from the perfect film in the mean energy of a hydroxyl's O at charge +1, in eV", "methods_and_checks": ["Plane-wave PAW DFT in VASP 6.6.1, with the potentials In_d, Ga_d_GW, Zn, O and H, at 450 eV, in a periodic amorphous cell of about 72 metal atoms, made self-consistent at the one k-point (¼, ¼, ¼). Each run begins with a rough one in PBEsol, which in a charged cell gives a BRMIX warning, as it starts from neutral atoms. Every run is a single point at a structure that r²SCAN relaxed in our DFT code, in a cell that a learned potential had quenched. A defect's structure is a minimum from a search about one site. It needn't be the lowest there, nor its charge the stable one. The cell has one defect for about 100 O, and a uniform background cancels any charge. Its O are matched to the perfect film's by the least movement, which also names any vacant site, and a distance from the defect is from the nearest of that site and its H. The O K edge is the absorption of X-rays by one O's 1s electron, in the dipole approximation, as the mean of three polarisations. The cell is made self-consistent, without spin, with a whole 1s electron or half of one taken from that O and from the cell, in the meta-GGA r²SCAN or LAK. With that density held, the empty levels are found at four special k-points. A line's energy is its level, plus the cost in total energy of the whole hole in the same functional, plus one constant for each method, which puts crystalline ZnO's highest peak at 537.6 eV, the median of seven published spectra, which span 1.1 eV. Lines are Gaussians, 1 eV wide at half height, and there are no vibrations or excitations of a second electron. Everything is for 528 to 548 eV. The edge is where the cross-section first reaches 0.25 Mb, the mean energy is weighted by it, and a peak is a maximum that stands out by 3% of the highest. An initial-state shift is the depth of r²SCAN's 1s level with no hole, less the mean in the perfect cell. For that, the levels of the half of the atoms that lie furthest from the defect are aligned with the perfect cell's. The O is the hydroxyl's, or at a vacancy the one within 4 Å whose level the vacancy changes most, up or down. It's compared with the O at the same site of the perfect film. A film's spectrum would be the mean over all its O. The initial-state shifts aren't corrected for the charged defect's periodic images or background. In, Ga and Zn count as bonded to O within 2.65, 2.35 and 2.5 Å, and to H within 2.45, 2.2 and 2.25, and H to O within 1.3. At three sites in r²SCAN with a whole hole, a 3×3×3 mesh in place of the four k-points changed the cross-section by 1% on average, and moved the edge and peaks by at most 0.1 eV, though a faint peak can come or go. No larger cell was tried, and no second code has repeated a spectrum. Six measured peaks of crystalline β-Ga₂O₃, In₂O₃ and Mg(OH)₂ were compared with our nearest ones. On the scale that we had fixed beforehand, from the highest peaks of ZnO and MgO, r²SCAN's with a whole hole were 1.0 eV off on average, or 30% of the peaks' spacing, which misses our bar of 15%. That matched different peaks of MgO, so after seeing the spectra we set the scale here on ZnO alone. On it the miss is 0.5 eV (15%) with a whole hole in either functional, which is no fresh test. Half a hole does as well on the oxides, but gives no separate first peak in the hydroxide. The heights weren't checked, and we found no measured spectrum of a film like these or of a defect."], "members": [{"member": "cell 1, site 110, O 143 (InGa)", "note": "Its form leaves a lasting rearrangement of the film. Its form lies over another that a wider search found at its site.", "r²SCAN, whole hole": 0.88, "r²SCAN, half a hole": 1.37, "LAK, whole hole": 0.93}, {"member": "cell 1, site 110, from a later search, O 107 (InGa)", "note": "Its form leaves a lasting rearrangement of the film.", "r²SCAN, whole hole": 0.81, "r²SCAN, half a hole": 1.44, "LAK, whole hole": 0.83}, {"member": "cell 1, site 125, O 155 (In2Zn)", "r²SCAN, whole hole": 0.75, "r²SCAN, half a hole": 1.27, "LAK, whole hole": 0.76}, {"member": "cell 1, site 128, O 83 (GaZn)", "note": "Its form lies over another that a wider search found at its site.", "r²SCAN, whole hole": 0.91, "r²SCAN, half a hole": 1.34, "LAK, whole hole": 0.94}, {"member": "cell 1, site 128, from a later search, O 89 (Zn3)", "note": "Its form leaves a lasting rearrangement of the film.", "r²SCAN, whole hole": 0.97, "r²SCAN, half a hole": 1.59, "LAK, whole hole": 1.03}, {"member": "cell 1, site 167, O 99 (In3)", "r²SCAN, whole hole": 0.88, "r²SCAN, half a hole": 1.43, "LAK, whole hole": 0.88}, {"member": "cell 2, site 101, O 134 (InGa)", "r²SCAN, whole hole": 1.06, "r²SCAN, half a hole": 1.49, "LAK, whole hole": 1.09}, {"member": "cell 2, site 117, O 129 (Ga2Zn)", "r²SCAN, whole hole": 0.65, "r²SCAN, half a hole": 1.02, "LAK, whole hole": 0.66}, {"member": "cell 2, site 87, O 87 (In2Zn)", "r²SCAN, whole hole": 0.83, "r²SCAN, half a hole": 1.38, "LAK, whole hole": 0.87}, {"member": "cell 2, site 98, O 144 (In2)", "r²SCAN, whole hole": 0.65, "r²SCAN, half a hole": 1.19, "LAK, whole hole": 0.66}, {"member": "cell 3, site 140, O 93 (InZn2)", "note": "Its form lies over another that a wider search found at its site.", "r²SCAN, whole hole": 0.55, "r²SCAN, half a hole": 1.26, "LAK, whole hole": 0.53}, {"member": "cell 3, site 140, from a later search, O 93 (InZn)", "note": "Its form leaves a lasting rearrangement of the film.", "r²SCAN, whole hole": 0.72, "r²SCAN, half a hole": 1.28, "LAK, whole hole": 0.67}, {"member": "cell 3, site 144, O 85 (GaZn)", "r²SCAN, whole hole": 0.94, "r²SCAN, half a hole": 1.41, "LAK, whole hole": 0.97}, {"member": "cell 3, site 156, O 73 (InGa)", "note": "Its form relaxes to another structure in HSE06.", "r²SCAN, whole hole": 1.09, "r²SCAN, half a hole": 1.73, "LAK, whole hole": 1.1}, {"member": "cell 3, site 79, O 97 (In2Zn)", "note": "Its form leaves a lasting rearrangement of the film.", "r²SCAN, whole hole": 0.63, "r²SCAN, half a hole": 1.08, "LAK, whole hole": 0.6}, {"member": "cell 4, site 124, O 137 (Zn3)", "note": "Its form leaves a lasting rearrangement of the film.", "r²SCAN, whole hole": 0.79, "r²SCAN, half a hole": 1.42, "LAK, whole hole": 0.8}, {"member": "cell 4, site 157, O 88 (InZn2)", "r²SCAN, whole hole": 0.57, "r²SCAN, half a hole": 1.06, "LAK, whole hole": 0.56}, {"member": "cell 4, site 93, O 116 (GaZn)", "r²SCAN, whole hole": 0.46, "r²SCAN, half a hole": 0.87, "LAK, whole hole": 0.48}, {"member": "cell 4, site 95, O 105 (InZn2)", "r²SCAN, whole hole": 0.92, "r²SCAN, half a hole": 1.35, "LAK, whole hole": 0.92}, {"member": "cell 5, site 109, O 148 (InGaZn)", "r²SCAN, whole hole": 0.76, "r²SCAN, half a hole": 1.19, "LAK, whole hole": 0.82}, {"member": "cell 5, site 151, O 158 (In2Zn)", "note": "Its form leaves a lasting rearrangement of the film. Its form lies over another that a wider search found at its site.", "r²SCAN, whole hole": 0.91, "r²SCAN, half a hole": 1.4, "LAK, whole hole": 0.89}, {"member": "cell 5, site 92, O 120 (InGaZn)", "note": "Its form leaves a lasting rearrangement of the film.", "r²SCAN, whole hole": 0.76, "r²SCAN, half a hole": 1.18, "LAK, whole hole": 0.78}, {"member": "cell 5, site 98, O 159 (InGa)", "r²SCAN, whole hole": 0.94, "r²SCAN, half a hole": 1.43, "LAK, whole hole": 0.96}, {"member": "cell 6, site 143, O 133 (GaZn)", "r²SCAN, whole hole": 0.48, "r²SCAN, half a hole": 0.96, "LAK, whole hole": 0.49}, {"member": "cell 6, site 159, O 119 (In2)", "r²SCAN, whole hole": 0.59, "r²SCAN, half a hole": 1.04, "LAK, whole hole": 0.57}, {"member": "cell 6, site 162, O 162 (InZn)", "r²SCAN, whole hole": 0.88, "r²SCAN, half a hole": 1.43, "LAK, whole hole": 0.87}, {"member": "cell 6, site 94, O 138 (In2)", "r²SCAN, whole hole": 0.91, "r²SCAN, half a hole": 1.54, "LAK, whole hole": 0.95}, {"member": "cell 7, site 102, O 83 (In2)", "r²SCAN, whole hole": 0.98, "r²SCAN, half a hole": 1.47, "LAK, whole hole": 1.07}, {"member": "cell 7, site 142, O 138 (GaZn)", "r²SCAN, whole hole": 1.02, "r²SCAN, half a hole": 1.53, "LAK, whole hole": 1.07}, {"member": "cell 7, site 163, O 125 (In2Zn)", "r²SCAN, whole hole": 0.74, "r²SCAN, half a hole": 1.28, "LAK, whole hole": 0.72}, {"member": "cell 7, site 77, O 72 (In2Zn)", "r²SCAN, whole hole": 0.75, "r²SCAN, half a hole": 1.17, "LAK, whole hole": 0.78}, {"member": "cell 8, site 117, O 135 (Zn3)", "note": "Its form lies over another that a wider search found at its site.", "r²SCAN, whole hole": 1.07, "r²SCAN, half a hole": 1.64, "LAK, whole hole": 1.06}, {"member": "cell 8, site 117, from a later search, O 135 (Zn2)", "note": "Its form leaves a lasting rearrangement of the film.", "r²SCAN, whole hole": 1.0, "r²SCAN, half a hole": 1.65, "LAK, whole hole": 0.96}, {"member": "cell 8, site 141, O 81 (In3)", "note": "Its form lies over another that a wider search found at its site.", "r²SCAN, whole hole": 1.42, "r²SCAN, half a hole": 1.97, "LAK, whole hole": 1.45}, {"member": "cell 8, site 75, O 75 (Ga2)", "r²SCAN, whole hole": 1.11, "r²SCAN, half a hole": 1.52, "LAK, whole hole": 1.17}, {"member": "cell 8, site 78, O 84 (InGaZn)", "note": "Its form lies over another that a wider search found at its site.", "r²SCAN, whole hole": 0.77, "r²SCAN, half a hole": 1.17, "LAK, whole hole": 0.73}], "agreement": {"margin": 0.1, "all methods": {"on_each_member's_sign": {"agree": 36, "disagree": 0}, "on_each_pair's_order": {"agree": 374, "disagree": 7, "too_close_to_tell": 249}}, "r²SCAN, half a hole against r²SCAN, whole hole": {"on_each_member's_sign": {"agree": 36, "disagree": 0}, "on_each_pair's_order": {"agree": 394, "disagree": 1, "too_close_to_tell": 235}, "mean_difference": 0.511, "mean_absolute_difference_as_percent_of_the_mean_size": 61.0, "mean_absolute_difference_in_changes_between_members_as_percent_of_their_mean_size": 43.4}, "LAK, whole hole against r²SCAN, whole hole": {"on_each_member's_sign": {"agree": 36, "disagree": 0}, "on_each_pair's_order": {"agree": 429, "disagree": 0, "too_close_to_tell": 201}, "mean_difference": 0.0131, "mean_absolute_difference_as_percent_of_the_mean_size": 3.3, "mean_absolute_difference_in_changes_between_members_as_percent_of_their_mean_size": 16.5}}}]}